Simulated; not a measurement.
{"property": "core-level binding energies and their shifts (XPS)", "surface": "bare Ir(111)", "species": "PCl3 (phosphorus trichloride), after a reaction on the surface. It is split into ClP (bonded to the surface's Ir) and 2 × Cl (bonded to the surface's Ir). Within the adsorbate 2 P–Cl bonds opened.", "structure_from": "r²SCAN+rVV10 in our DFT code relaxed it, after a search with a learned potential. That search was for the whole adsorbate and met this product on the way, so other products may lie lower, and the barrier to it wasn't calculated. In that functional it lies at -4.29 eV from the clean slab and the free adsorbate.", "series": ["Core levels of the products of the adsorption of the compounds MCl3 on bare Ir(111), changing the central atom M", "Core levels of the products of the adsorption of PCl3 on the close-packed faces of bare metals, changing the metal"], "slab": "The slab was cut from the bulk crystal, with 4 atomic layers. The lowest 2 are held at the bulk's places. Here its cell has 64 Ir, P and 3 Cl in all, on 1.02 nm², which makes 0.98 of the added species per nm².", "definition": "A binding energy is the energy that takes one electron out of that atom's core shell, with the other electrons relaxed and the nuclei held, as in the main line of an X-ray photoelectron spectrum (XPS). It counts from the Fermi level. For a shift from a gas, the clean face's work function is added. A shift is this line less the other, so that a positive one is a higher binding energy. Its initial-state part is the change in the depth of the shell's Kohn–Sham level without a hole, and its final-state part is the rest, which is negative where the hole is better screened. Satellites, multiplets and vibrations are left out.", "method": "Plane-wave PAW DFT in VASP 6.6.1, in r²SCAN, RPBE and PBEsol, all on that one structure, with a cutoff of 450 eV, real-space projectors, Gaussian smearing of 0.15 eV, a shifted 3×3 mesh, and the Coulomb kernel cut off across the vacuum. The PAW files are Ir, P_GW and Cl_GW. Each energy is the difference of two self-consistent total energies, with and without the hole (ΔSCF). The hole is spherical and has no spin, and the rest of the core is frozen. The runs have no spin. The electron goes to the Fermi level. Our own classical correction, for a charge and its mirror image with the calculated dipole, takes out the repulsion of the hole's periodic images. Charges are Bader's, from critic2, and count the hole's own. They're only a rough guide to a shift, since a hole makes its atom's basin swell, and the border between two atoms of one element moves easily. So a species' gain of Bader electrons overstates what the hole draws from the slab, most of all where its atom is bonded to the surface. A bond here is a distance within about 0.4 Å of the sum of two covalent radii.", "scale": "The calculation gives only differences, so each functional is made to match one measured line of each element, which no shift depends on: P 2p3/2 at 137.04 eV in PH3 gas (our estimate from the 136.87 eV of Perry et al., 1974, on a later calibration); Cl 2p3/2 at 207.39 eV in HCl gas (as given by Beach, 1985); Ir 4f7/2 at 60.8 eV from the Fermi level in iridium (as given by the X-Ray Data Booklet).", "known_errors": "Our lab check was on faces of metals, clean and with atoms or small molecules. r²SCAN missed 19 measured shifts of the substrate's own top atoms by 0.07 eV on average, or 20% of their mean size (RPBE by 0.06 eV and PBEsol by 0.06 eV), and by 0.1 at most, and had the right sign in 15 of the 15 of 0.2 eV or more. It missed 34 binding energies by 0.20 eV on average, or 0.05% (RPBE by 0.26 eV and PBEsol by 0.27 eV), and by 0.7 at most. In a change of those from one species or surface to another it missed by 0.29 eV, or 23% of the changes' mean size. That met our own marks. It had no case like this one, with such a species on this sort of substrate, so these values' errors may be larger. On the molecules by which we chose the PAW files, r²SCAN's shifts differed on average from those of all-electron PySCF, whose whole core relaxes, by 0.25 eV for P (7%; 6 molecules; 0.10 eV in the final-state part alone) and 0.09 eV for Cl (3%; 7 molecules; 0.03 eV in the final-state part alone). No all-electron calculation has tested the frozen core of Ir. In tests on Al, Cu or Ru, a line moved by 0.02 eV on average and 0.07 at most with the holes twice as far apart, at the same coverage (6 holes, in PBEsol); by 0.01 eV on average and 0.02 at most with a finer k-mesh (6 holes, in PBEsol); by 0.04 eV on average and 0.14 at most with a cutoff of 600 eV and exact projectors (6 holes, in r²SCAN). At the top of a tall species the holes' distance moved one by 0.11 eV. No thicker slab of a metal was tested. No shift of a surface species from a free molecule was checked against measurements, and such a one also has the error of the face's vacuum level. The lines are for this coverage, and include the field of the species in the other cells. In three PBEsol tests outside metals, a quarter of the coverage moved a line by 0.14 to 0.37 eV, or 14 to 27% of the species' change to the vacuum level. A line also depends on its structure: bonds 0.02 Å shorter moved one molecule's Hf 4f by 0.22 eV.", "substrate": {"about": "Its own lines are of a hole in a supercell of 64 atoms of the bulk crystal, at the slab's calculated lattice. The scales' crystals have lattices of their own, so even a pure metal's line can differ a little from the one that sets its scale.", "binding_energy_eV": {"Ir 4f7/2": {"r²SCAN": 60.81, "RPBE": 60.81, "PBEsol": 60.81}}, "clean_face's_work_function_eV": {"r²SCAN": 5.56, "RPBE": 5.35, "PBEsol": 5.64}, "work_function_with_the_species_in_r²SCAN_eV": 5.15}, "lines": [{"line": "P 2p3/2", "atom": "P1", "which_is": "P in ClP, bonded to Cl, and to 3 Ir of the surface", "atoms_like_it_with_itself": 1, "bond_lengths_ang": {"Cl": [2.03], "surface Ir": [2.23, 2.24, 2.24]}, "height_over_the_clean_face's_outermost_heavy_atom_ang": 1.6, "binding_energy_eV": {"r²SCAN": 130.1, "RPBE": 130.08, "PBEsol": 130.17}, "shifts": [{"from": "free PCl3's P bonded to 3 Cl", "eV": {"r²SCAN": -4.19, "RPBE": -4.2, "PBEsol": -3.92}, "initial-state_part_in_r²SCAN_eV": -0.54, "final-state_part_in_r²SCAN_eV": -3.65}], "in_r²SCAN": {"bader_charge_without_and_with_the_hole_e": [0.76, 0.07], "species'_gain_of_bader_electrons_with_the_hole": 1.41, "correction_for_the_hole's_images_already_included_eV": 0.0}}, {"line": "Cl 2p3/2", "atom": "Cl2", "which_is": "Cl, bonded to 3 Ir of the surface", "atoms_like_it_with_itself": 2, "bond_lengths_ang": {"surface Ir": [2.48, 2.51, 2.52]}, "height_over_the_clean_face's_outermost_heavy_atom_ang": 1.9, "binding_energy_eV": {"r²SCAN": 198.62, "RPBE": 198.71, "PBEsol": 198.77}, "shifts": [{"from": "free PCl3's Cl bonded to P", "eV": {"r²SCAN": -2.21, "RPBE": -2.23, "PBEsol": -1.97}, "initial-state_part_in_r²SCAN_eV": 1.17, "final-state_part_in_r²SCAN_eV": -3.38}], "in_r²SCAN": {"bader_charge_without_and_with_the_hole_e": [-0.36, 0.01], "species'_gain_of_bader_electrons_with_the_hole": 0.67, "correction_for_the_hole's_images_already_included_eV": 0.0}}, {"line": "Cl 2p3/2", "atom": "Cl3", "which_is": "Cl in ClP, bonded to P", "atoms_like_it_with_itself": 1, "bond_lengths_ang": {"P": [2.03]}, "height_over_the_clean_face's_outermost_heavy_atom_ang": 3.6, "binding_energy_eV": {"r²SCAN": 198.85, "RPBE": 198.87, "PBEsol": 198.88}, "shifts": [{"from": "free PCl3's Cl bonded to P", "eV": {"r²SCAN": -1.98, "RPBE": -2.07, "PBEsol": -1.86}, "initial-state_part_in_r²SCAN_eV": 0.74, "final-state_part_in_r²SCAN_eV": -2.72}], "in_r²SCAN": {"bader_charge_without_and_with_the_hole_e": [-0.52, 0.02], "species'_gain_of_bader_electrons_with_the_hole": 0.86, "correction_for_the_hole's_images_already_included_eV": -0.04}}, {"line": "Ir 4f7/2", "atom": "Ir4", "which_is": "surface Ir bonded to 9 Ir, and to P of the species", "atoms_like_it_with_itself": 3, "bond_lengths_ang": {"Ir": "2.62 to 2.85", "species P": [2.24]}, "height_over_the_clean_face's_outermost_heavy_atom_ang": 0.1, "binding_energy_eV": {"r²SCAN": 60.54, "RPBE": 60.54, "PBEsol": 60.53}, "shifts": [{"from": "the substrate's own line", "eV": {"r²SCAN": -0.27, "RPBE": -0.27, "PBEsol": -0.28}, "initial-state_part_in_r²SCAN_eV": -0.38, "final-state_part_in_r²SCAN_eV": 0.11}], "in_r²SCAN": {"bader_charge_without_and_with_the_hole_e": [-0.12, -0.27], "range_of_the_like_atoms'_initial-state_shifts_from_this_one_eV": [-0.12, 0.01], "correction_for_the_hole's_images_already_included_eV": 0.0}}, {"line": "Ir 4f7/2", "atom": "Ir5", "which_is": "surface Ir bonded to 9 Ir, and to Cl of the species", "atoms_like_it_with_itself": 6, "bond_lengths_ang": {"Ir": "2.62 to 2.79", "species Cl": [2.5]}, "height_over_the_clean_face's_outermost_heavy_atom_ang": 0.0, "binding_energy_eV": {"r²SCAN": 60.5, "RPBE": 60.5, "PBEsol": 60.52}, "shifts": [{"from": "the substrate's own line", "eV": {"r²SCAN": -0.31, "RPBE": -0.3, "PBEsol": -0.29}, "initial-state_part_in_r²SCAN_eV": -0.31, "final-state_part_in_r²SCAN_eV": 0.0}], "in_r²SCAN": {"bader_charge_without_and_with_the_hole_e": [0.06, -0.1], "range_of_the_like_atoms'_initial-state_shifts_from_this_one_eV": [-0.07, 0.02], "correction_for_the_hole's_images_already_included_eV": 0.0}}], "agreement_of_the_functionals": {"shifts_whose_sign_they_agree_on": 5, "shifts_whose_sign_they_disagree_on": 0, "their_mean_span": "0.15 eV, or 9% of the shifts' mean size"}, "clean_face's_top_atoms'_binding_energies_in_r²SCAN_eV": ["Ir bonded to 9 Ir, 0.0 Å deep: 60.34", "Ir bonded to 12 Ir, 2.2 Å deep: 60.96"], "structure": {"about": "In Å, with z along the outward normal. The atoms with lines are numbered, and the rest of the species and the slab's nearest atoms follow.", "cell_ang": [[10.844, 0.0, 0.0], [-5.422, 9.391, 0.0], [0.0, 0.0, 21.0]], "atoms": ["P1 0.00 0.00 0.00", "Cl2 -2.74 3.14 0.34", "Cl3 0.01 0.03 2.03", "Ir4 1.42 -0.85 -1.51", "Ir5 1.34 3.93 -1.58", "Cl 2.74 3.15 0.34", "Ir 0.00 1.59 -1.56", "Ir -1.42 -0.85 -1.51", "Ir 4.09 3.92 -1.59", "Ir -4.09 3.92 -1.59", "Ir -1.34 3.93 -1.59", "Ir -2.75 1.53 -1.60", "Ir 2.75 1.52 -1.60", "Ir 0.01 4.65 -3.72", "Ir 2.72 -3.12 -1.61", "Ir 4.09 -0.82 -1.61", "Ir 0.00 6.26 -1.61", "Ir 2.71 4.68 -3.78", "Ir 2.69 6.27 -1.62", "Ir 2.70 0.00 -3.75", "Ir 1.35 2.32 -3.77", "Ir 0.00 -3.17 -1.61", "Ir 1.35 -2.36 -3.79", "Ir 0.00 -0.02 -3.78"]}, "run_times": ["the ground state of a slab in VASP, in PBEsol and then RPBE and then r²SCAN (68 atoms): 1,687 s on 16 vCPUs (AMD EPYC).", "a core hole of a slab in VASP, in PBEsol and then RPBE and then r²SCAN, 5 runs (68 atoms): 1,409 to 2,854 s each on 16 vCPUs (AMD EPYC, Intel Xeon)."]}